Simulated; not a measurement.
{"formula": "Cs2NaRhCl6", "space_group": "Fm-3m", "property": "orbital make-up of the electronic states", "method": {"name": "r²SCAN+rVV10, with Löwdin's projections of the states", "program": "our DFT code", "known_error": "In our tests on 61 crystals, our DFT code and VASP agreed within 0.05 eV on a centre and 1 point on a share nine times in ten, but another choice of orbitals often changes a share by 10 to 60% of itself, and typically moves a centre by 0.1 eV, or by 0.3 for an early metal's d and 0.7 for a metal's p."}, "notes": ["Our DFT code projects the states on free atoms' orbitals, made orthogonal by Löwdin's method, and our own script averages over energy, so counts and shares are approximate.", "A shell's centre is the mean energy of the middle 80% of its filled states, over all its element's atoms, and its marks are the means around their 10% and 90% points. Its count includes its share of the bonds, so a formally empty shell has one too.", "Energies are from the valence-band top, and states are counted down to −12 eV, or −17 for Cs 5p and Cl 3p. A shell may have gaps between its marks, so its centre is a mean and needn't be a level. Weight in a distant band can pull a mark far out, and the centre too.", "The shares of the highest filled and the lowest empty state are means over any states that are degenerate with them. Those within 0.3 eV can differ, since a flatter band nearby can outweigh that state.", "The rest of the states lies in shells that aren't named, such as most elements' outer s, or in no orbital, as between the atoms. Most metals' empty p shells aren't projected on, so their neighbours' counts and shares take in part of that weight.", "The empty d shell of Cs isn't projected on, so the other atoms' shares take in part of that weight.", "These states are calculated without spin–orbit coupling, which would split Cs 5p.", "The remaining notes are on the crystal's structure and ground state.", "In our tests on compounds of Rh, Ir, Pd, Pt or Au with oxygen or a halogen, the gap in r²SCAN+rVV10 was typically 30 to 50% narrower than HSE06's, which may itself be too wide."], "values": {"filled_shells": {"Cs 5p": {"electrons_per_atom": 6.0, "centre_eV": -6.48, "lower_mark_eV": -6.6, "upper_mark_eV": -5.9}, "Rh 4d": {"electrons_per_atom": 7.6, "centre_eV": -1.95, "lower_mark_eV": -4.2, "upper_mark_eV": -0.1}, "Cl 3p": {"electrons_per_atom": 5.6, "centre_eV": -2.22, "lower_mark_eV": -4.1, "upper_mark_eV": -0.8}}, "shares_within_0.3_eV_of_the_valence_band_top_percent": {"Rh 4d": 60, "Cl 3p": 38, "the rest": 2}, "shares_within_0.3_eV_of_the_conduction_band_bottom_percent": {"Rh 4d": 53, "Cl 3p": 33, "the rest": 15}, "shares_of_the_highest_filled_state_percent": {"Rh 4d": 58, "Cl 3p": 41, "the rest": 1}, "shares_of_the_lowest_empty_state_percent": {"Rh 4d": 54, "Cl 3p": 28, "the rest": 18}}, "structure": {"cell": {"a": 10.195}, "sites": [["Cs", "8c", 0.25, 0.25, 0.25], ["Na", "4a", 0, 0, 0], ["Rh", "4b", 0.5, 0.5, 0.5], ["Cl", "24e", 0.2687, 0, 0]], "relaxed_in": "r²SCAN+rVV10", "starting_structure": "a calculated one from the Alexandria database"}, "ground_state": {"method": "r²SCAN+rVV10", "program": "our DFT code", "energy_above_hull_meV_per_atom": 0, "magnetic_order": "none"}, "notes_on_the_results": {"notes": ["The highest energy at which Cs 5p holds most of the states is −6.32 eV, and the next band begins 1.45 eV above that."]}, "run_times": {"this_property": ["Our DFT code, r²SCAN+rVV10 single point with density of states (10 atoms, 5×5×5 k-mesh, 10×10×10 k-mesh for the density of states): 10 s on 16 vCPUs (Intel Xeon)."]}}